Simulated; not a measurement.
{"formula": "C12H22N10O8", "space_group": "P-1", "property": "band gap under pressure", "method": {"name": "r²SCAN+rVV10, from cells of slightly less and more volume with the shape and atoms relaxed, at 0 K", "program": "dft", "known_error": "In our tests of r²SCAN on nine mostly stiff crystals without moments, the gap's dE/d ln V was on average 1.0 eV from the measured one and its dE/dP 7 meV per GPa, though a soft crystal's error per GPa can be many times that."}, "notes": ["Its molecules, chains or layers are only weakly bound to one another, so the modulus, and any slope per GPa, is rough.", "The remaining notes are on the crystal's structure and ground state.", "In a crystal of molecules, the gap in r²SCAN+rVV10 was typically 35 to 45% narrower than by G₀W₀ in our tests."], "caution": "Some of these results are doubtful; see the notes after them.", "values": {"gap_slope_with_pressure_meV_per_GPa": -18.9, "gap_slope_with_log_volume_eV": 0.4, "least_direct_gap_slope_with_log_volume_eV": -0.14, "hydrostatic_bulk_modulus_GPa": 21.0}, "structure": {"cell": {"a": 6.305, "b": 7.412, "c": 9.514, "alpha": 99.26, "beta": 92.37, "gamma": 91.96}, "sites": [["C", "2i", 0.0187, 0.2451, 0.1467], ["C", "2i", 0.1494, 0.2843, 0.2817], ["C", "2i", 0.1704, 0.8463, 0.8433], ["C", "2i", 0.2007, 0.8754, 0.6947], ["C", "2i", 0.214, 0.3548, 0.9482], ["C", "2i", 0.2618, 0.8739, 0.9833], ["H", "2i", -0.0075, 0.7362, 0.5259], ["H", "2i", 0.0974, 0.0665, 0.3907], ["H", "2i", 0.1658, 0.4286, 0.3274], ["H", "2i", 0.1534, 0.4367, 0.8714], ["H", "2i", 0.1752, 0.814, 0.2655], ["H", "2i", 0.2369, 1.016, 0.6803], ["H", "2i", 0.3063, 0.2273, 0.2759], ["H", "2i", 0.3117, 0.2489, 0.8942], ["H", "2i", 0.3094, 0.441, 0.0329], ["H", "2i", 0.3186, 0.7872, 0.642], ["H", "2i", 0.3389, 0.824, 0.3933], ["O", "2i", 0.1833, 0.4564, 0.6061], ["O", "2i", 0.1914, 0.8509, 0.3692], ["O", "2i", 0.4034, 0.2382, 0.5578], ["O", "2i", 0.4842, 0.4678, 0.7272], ["N", "2i", 0.0172, 0.1839, 0.3757], ["N", "2i", 0.0369, 0.2724, 0.0109], ["N", "2i", 0.1328, 0.7997, 0.0707], ["N", "2i", 0.3582, 0.3893, 0.6312], ["N", "2i", 0.4451, 0.9655, 0.0444]], "relaxed_in": "r²SCAN+rVV10", "starting_structure": "a measured one from the Crystallography Open Database"}, "ground_state": {"method": "r²SCAN+rVV10", "program": "dft", "energy_above_hull_meV_per_atom": 373, "band_gap_eV": 2.11, "magnetic_order": "none"}, "notes_on_the_results": {"notes": ["With 2% less and more volume (steps of 0.02 in ln V), and the shape and atoms relaxed, the pressure changes by +0.45 and −0.39 GPa, which is a bulk modulus of 21.0 GPa. Each 1% of volume changes a by 0.07%, b by 0.73% and c by 0.23%, and the angles too.", "The r²SCAN+rVV10 gap changes by −10 meV when squeezed and by +6 meV when stretched, so dE/d ln V is 0.40 eV and dE/dP is −18.9 meV per GPa.", "The least direct gap changes by +1 meV when squeezed and by −4 meV when stretched, so its dE/d ln V is −0.14 eV and its dE/dP is 6.7 meV per GPa. The two sides differ, so that slope is rough.", "A slope of under 1 eV in the volume is within the method's error, so even its sign is unsure.", "The remaining notes are on the crystal's structure and ground state.", "Its volume ends 5% smaller than in the measured structure from which it began. The calculation leaves out thermal and zero-point expansion."]}, "run_times": {"this_property": ["r²SCAN+rVV10 relaxation in a fixed cell, 11 runs (52 atoms, 90 k-points): from 31 s (1 step) to 2.6 min (10 steps) on 16 vCPUs (Intel Xeon), summing to 15 min.", "r²SCAN+rVV10 single point with band energies, 3 runs (52 atoms, 24 k-points): from 17 s to 23 s (both of those: bands at 54 k-points) on 16 vCPUs (Intel Xeon), summing to 63 s.", "Together these used 4.3 vCPU-hours."]}}